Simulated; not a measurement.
{"fragment": "W(C2H5)F3", "formula": "WC2H5F3", "face": "W(110)", "about": "Part of a network of reactions for the thermal atomic layer deposition of W on itself. The slab was cut from the crystal at rev-vdW-DF2's lattice (a = 3.172 Å), and is 6.7 Å thick, with its lowest 50% of atoms held. In rev-vdW-DF2's tests of this slab with Cl, CO and an adatom, a finer k-mesh than the energies' moved an energy of adsorption by up to 0.04 eV (2.1%), a wider cell (where the site was the same) by 0.010 eV (0.5%), and more held layers by 0.02 eV (0.8%), where the percentages are of those energies' mean size.", "method": "Plane-wave PAW DFT. rev-vdW-DF2 made the structures and vibrations, from starts that learned potentials proposed, and r²SCAN+rVV10, optB88-vdW and RPBE are single points on those structures. optB88-vdW is close kin to rev-vdW-DF2, so their agreement shows little, and RPBE has no dispersion, so it binds large fragments too weakly. A star marks what is adsorbed. Each fragment is alone in its cell on a clean face, where a film that grows is crowded and rough. Energies are electronic, with no zero-point energy unless they say so. The slab is W64, with its lowest 32 atoms held, in a cell of 1.14 nm² by 25 Å, with a dipole correction. Its k-mesh is 3×3 for structures and 3×3 for energies, which are extrapolated from a Gaussian smearing of 0.2 eV. Each energy had a search for lower electronic states. rev-vdW-DF2's also tested for a magnet, and the other methods have spin only where it found one. Free molecules and solids were relaxed in rev-vdW-DF2 too, in cells and meshes of their own, and each method has one cutoff for them and the slab. Atoms count as bonded within 1.22 times the sum of their covalent radii plus 0.1 Å, and hollows of different stacking aren't told apart. Wavenumbers are with the slab held still, so by the reduced mass the stretch of a bond to one of its atoms is too low, by up to about half where that atom is much the lighter.", "search": "The learned potential PET-MAD relaxed 112 starts, which were made by docking it at random sites. It then tried 96 changes to the lowest. Another learned potential relaxed 144 more starts. DFT relaxed 5 of the proposed structures.", "known_errors": ["Against 9 binding energies of H, O and small molecules on Ru, Rh and Ir, derived from measurements, the mean absolute error was 0.33 eV (29% of the mean size) in rev-vdW-DF2, 0.49 (43%) in r²SCAN+rVV10, 0.33 (29%) in optB88-vdW and 0.29 (25%) in RPBE. In rev-vdW-DF2, all of them were too strong. RPBE's error is mostly that of NH₃ and two alkanes, which it binds too weakly or not at all. In rev-vdW-DF2, 7 differences between them of over 0.2 eV (0.61 on average) were 25% off, and 100% had the right sign. So rev-vdW-DF2 missed our pass mark (0.2 eV and 25%, with differences under 50% off and 85% right in sign). Trends between faces are barely tested. No measured case had a halogen, a precursor or a large ligand, or was on Mo or a compound.", "In all 26 whole reactions that were checked against tabulated enthalpies (of metal halides, carbonyls and RuO₄), all four methods put the way from the gaseous precursor to the film too far uphill, by a mean 1.6 to 1.9 eV a molecule (47% to 57% of the mean size). Their spread doesn't show this error, and how it's shared among the steps is unknown.", "A random 75 early fragments were searched again, about three times as hard and from another seed. In rev-vdW-DF2 that found a state over 0.1 eV lower (3% of a mean formation energy) in 6 of them, by at most 0.8 eV. The larger ones among them had had about 50 to 65 starts on PET-MAD, where later ones have 112."], "first_starts_that_became_something_else_on_PET-MAD": {"W(C2H5)F2* + F*": 7, "W(C2H5)F* + 2 F*": 1}, "formation_energy_eV": {"reaction": "W(solid) + 2 CH4(g) + 3 HF(g) → W(C2H5)F3* + 3 H2(g)", "rev-vdW-DF2": -2.2, "r²SCAN+rVV10": -2.62, "optB88-vdW": -2.49, "RPBE": -0.68, "range": "1.94 eV, 97% of their mean size (0.42 eV without RPBE)", "signs": "agree"}, "in_rev-vdW-DF2": {"bonded": "W to 4 W; C to 1 W; H to 1 W; F to 1 W (×2)", "bonds_to_the_slab_Å": {"W1–W(s)": [2.55, 2.87, 2.94, 3.05], "C2–W(s)": [2.46], "H3–W(s)": [1.96], "F9–W(s)": [2.18], "F11–W(s)": [2.14]}, "own_bonds_Å": {"W1–C2": 2.17, "C2–H3": 1.19, "C2–C5": 1.53, "W1–F9": 2.08, "W1–F10": 1.88, "W1–F11": 2.01}, "bader_charge_e": -0.99, "bader_charges_e": {"W1": 1.46, "C2": -0.45, "C5": 0.03, "F9": -0.7, "F10": -0.63, "F11": -0.69}, "work_function_eV": {"clean": 5.02, "with_it": 4.77}, "d_band_centre_of_the_bonded_atoms_when_clean_eV": 0.0, "largest_move_of_a_slab_atom_Å": 0.18, "wavenumbers_cm-1": "61 68 84 114 124 148 158 169 195 232 260 269 323 326 419 462 468 593 621 892 969 1000 1131 1211 1351 1417 1433 1499 2038 2917 2921 2984 2993", "poses_and_their_eV_above_it_on_the_structures_mesh": [["W to 4 W; C to 1 W; H to 1 W; F to 1 W (×2)", 0.0], ["W to 4 W; C to 1 W; H to 1 W; F to 1 W (×2)", 0.02], ["W to 4 W; C to 1 W; H to 1 W; F to 1 W (×2)", 0.09], ["W to 4 W; F to 1 W (×3)", 0.24]], "structure_Å": "W1 0.00 0.00 2.15; C2 1.87 -0.97 2.63; H3 2.64 -1.54 1.93; H4 1.50 -1.86 3.18; C5 2.78 -0.13 3.54; H6 3.62 -0.73 3.92; H7 3.20 0.73 2.99; H8 2.23 0.26 4.40; F9 -1.51 1.42 2.30; F10 -0.97 -1.15 3.27; F11 1.05 1.72 2.18; W(s) -1.69 1.55 0.14; W(s) -0.79 -1.08 -0.02; W(s) 1.10 1.61 0.04; W(s) 1.93 -1.02 0.17"}, "run_times": ["a search for a fragment's poses with the learned potential PET-MAD (75 atoms): 362 s on 16 vCPUs (AMD EPYC).", "relaxations with a learned potential, and not DFT (75 atoms): 26 s on one shared H100.", "rev-vdW-DF2 relaxation of a slab, 6 runs (64 to 75 atoms): 78 to 767 s each on 16 vCPUs (AMD EPYC, Intel Xeon).", "rev-vdW-DF2 single point on a slab, with a search for lower electronic states, 3 runs (64 to 75 atoms): 122 to 664 s each on 16 vCPUs (AMD EPYC, Intel Xeon).", "r²SCAN+rVV10 single point on a slab, with a search for lower electronic states, 2 runs (64 to 75 atoms): 151 to 227 s each on 16 vCPUs (AMD EPYC).", "optB88-vdW single point on a slab, with a search for lower electronic states, 2 runs (64 to 75 atoms): 45 to 50 s each on 16 vCPUs (AMD EPYC).", "RPBE single point on a slab, with a search for lower electronic states, 2 runs (64 to 75 atoms): 29 to 49 s each on 16 vCPUs (AMD EPYC).", "rev-vdW-DF2 force constants of an adsorbate by finite differences in the DFT code, 2 runs (75 atoms): 2,667 to 3,980 s each on 16 vCPUs (Intel Xeon)."]}